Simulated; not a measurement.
{"formula": "Sm3Cu4Ge4", "space_group": "Immm", "property": "orbital make-up of the electronic states", "method": {"name": "r²SCAN, with Löwdin's projections of the states", "program": "our DFT code", "known_error": "In our tests on 61 crystals, our DFT code and VASP agreed within 0.05 eV on a centre and 1 point on a share nine times in ten, but another choice of orbitals often changes a share by 10 to 60% of itself, and typically moves a centre by 0.1 eV, or by 0.3 for an early metal's d and 0.7 for a metal's p."}, "notes": ["Our DFT code projects the states on free atoms' orbitals, made orthogonal by Löwdin's method, and our own script averages over energy, so counts and shares are approximate.", "A shell's centre is the mean energy of the middle 80% of its filled states, over all its element's atoms, and its marks are the means around their 10% and 90% points. Its count includes its share of the bonds, so a formally empty shell has one too.", "Energies are from the Fermi level, and states are counted down to −12 eV, or −17 for Sm 5d, Ge 4s and Ge 4p. A shell may have gaps between its marks, so its centre is a mean and needn't be a level. Weight in a distant band can pull a mark far out, and the centre too.", "Densities of states are of both spins, and are converged to about 5%, except beside narrow peaks and in dips. Those at the Fermi level are averaged over about 0.1 eV, so beside a steep edge they take in its tail.", "The rest of the states lies in shells that aren't named, such as most elements' outer s, or in no orbital, as between the atoms. Most metals' empty p shells aren't projected on, so their neighbours' counts and shares take in part of that weight.", "The d shell of Sm is wide enough to take in part of the neighbours' states, so its weight in the filled states and at the Fermi level can be too high.", "The remaining notes are on the crystal's structure and ground state.", "Sm is calculated as trivalent, with its 4f electrons held in the core, so their moment and levels are left out. Its PAW file is pslibrary's, regenerated with an added f projector that was set by agreement with VASP."], "structure": {"cell": {"a": 4.255, "b": 6.663, "c": 14.108}, "sites": [["Sm", "2a", 0, 0, 0], ["Sm", "4j", 0.5, 0, 0.3673], ["Cu", "8l", 0, 0.3139, 0.3334], ["Ge", "4h", 0, 0.1886, 0.5], ["Ge", "4i", 0, 0, 0.2162]], "relaxed_in": "r²SCAN", "starting_structure": "a calculated one from the Materials Project"}, "values": {"filled_shells": {"Sm 5d": {"electrons_per_atom": 2.3, "centre_eV": -2.58, "lower_mark_eV": -7.6, "upper_mark_eV": -0.5}, "Cu 3d": {"electrons_per_atom": 9.7, "centre_eV": -3.12, "lower_mark_eV": -4.0, "upper_mark_eV": -2.1}, "Ge 4s": {"electrons_per_atom": 1.4, "centre_eV": -8.75, "lower_mark_eV": -10.1, "upper_mark_eV": -4.4}, "Ge 4p": {"electrons_per_atom": 3.2, "centre_eV": -2.68, "lower_mark_eV": -5.2, "upper_mark_eV": -0.8}}, "states_at_the_fermi_level_per_eV_per_atom": 0.2, "mean_states_per_eV_per_atom_in_ranges_from_the_fermi_level": {"−1.5 to 0 eV": 0.58, "−0.3 to 0 eV": 0.28, "0 to 0.3 eV": 0.15, "0 to 1.5 eV": 0.24}, "shares_at_the_fermi_level_percent": {"Sm 5d": 43, "Ge 4p": 33, "Cu 3d": 16, "Ge 4s": 2, "the rest": 6}, "states_at_the_fermi_level_per_eV_per_atom_of_its_element": {"Sm 5d": 0.32, "Cu 3d": 0.086, "Ge 4s": 0.011, "Ge 4p": 0.18}}, "ground_state": {"method": "r²SCAN", "program": "our DFT code", "energy_above_hull_meV_per_atom": 0, "magnetic_order_without_4f_moments": "none"}, "notes_on_the_results": {"notes": ["Within 1.5 eV of the Fermi level the density of states, per eV and atom and averaged over about 0.1 eV, is highest (0.91) at −1.00 eV. Within 1.5 eV of the Fermi level it is lowest (0.13) at +0.25 eV."]}, "run_times": {"this_property": ["Our DFT code, r²SCAN single point with density of states (11 atoms, 9×9×9 k-mesh, 16×16×16 k-mesh for the density of states): 82 s on 16 vCPUs (AMD EPYC)."]}}